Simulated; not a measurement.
{"formula": "SrBe2H6", "space_group": "C2/m", "property": "refractive index and optical absorption", "method": {"name": "r²SCAN by independent particles, moved to HSE06's gap, without excitons, local fields, phonons or spin–orbit coupling", "program": "dft", "known_error": "In our tests on 54 crystals with direct gaps over 1.2 eV, it missed the refractive index measured below the gap by 3% on average, while Abbe numbers were about a quarter too high, and absorption near the edge was often only half the measured."}, "notes": ["Coordinates of k are in the reciprocal axes of the conventional cell.", "The remaining notes are on the crystal's structure and ground state.", "The gap in r²SCAN is typically 20 to 30% too narrow, by our tests."], "values": {"refractive_index_at_long_wavelengths": 1.85, "electronic_permittivity": 3.44, "refractive_index_at_589_nm": 1.9, "refractive_index_at_589_nm_by_polarisation": {"nearly perpendicular to the ab plane": 1.85, "at 3° from a": 1.92, "along b": 1.93}, "birefringence_at_long_wavelengths": 0.076, "birefringence_at_589_nm": 0.084, "abbe_number": 28, "onset_of_direct_absorption_at_1_per_μm_eV": 4.88, "onset_above_band_gap_eV": 0.7, "onset_of_direct_absorption_at_10_per_μm_eV": 5.67, "direct_absorption_at_589_nm_per_μm": 0, "efficiency_of_an_ideal_solar_cell_0.5_μm_thick_by_direct_absorption_percent": 0.0}, "structure": {"cell": {"a": 5.149, "b": 7.536, "c": 4.509, "beta": 100.33}, "sites": [["Sr", "2a", 0, 0, 0], ["Be", "4h", 0, 0.3628, 0.5], ["H", "4i", 0.3114, 0, 0.5687], ["H", "8j", 0.1268, 0.2788, 0.761]], "relaxed_in": "r²SCAN", "starting_structure": "a calculated one from the Alexandria database"}, "ground_state": {"method": "r²SCAN", "program": "dft", "energy_above_hull_meV_per_atom": 41, "magnetic_order": "none"}, "notes_on_the_results": {"notes": ["Every transition is moved up by 0.67 eV, which makes the least direct gap 4.85 eV, as in HSE06. The band gap in HSE06 is 4.17 eV, and without phonons nothing is absorbed between the two.", "The transition across r²SCAN's least direct gap, at a point near k = (0.09, 0.01, 0.03), is weak: its Kane energy 2|p|²/m is 0.69 eV, as a mean over polarisations. The first transition at that point whose mean Kane energy is 1 eV or more lies 0.65 eV higher.", "Some polarisation reaches 1 per μm at 4.85 eV, and at 5.20 eV all of them do, a spread of 0.35 eV. The first polarisation lies along b and the last at 3° from a, 90° apart.", "Up to 12 eV, the mean ε₂, smoothed by 0.1 eV, has peaks of 6.8 at 6.6 eV and 5.4 at 8.5 eV.", "The onsets share the error of HSE06's gap. In our tests on crystals other than halides to which it gave 4 to 6 eV, HSE06 missed 14 measured band gaps by 0.4 eV on average, nearly always too narrow, and 28 edges of absorption by as much, either way."]}, "run_times": {"this_property": ["HSE06 single point with band energies (9 atoms, 4×4×4 k-mesh, bands at 4 k-points): 4 s on 16 vCPUs (AMD EPYC).", "r²SCAN single point with independent-particle optics (9 atoms, 192 k-points, 48-point k-mesh for the optics, 38 bands, k·p interpolation between the k-points): 22 s on 4 vCPUs (Intel Xeon).", "r²SCAN single point with independent-particle optics (9 atoms, 192 k-points, 1 k-point for the optics, 20 empty bands): 11 s on 4 vCPUs (Intel Xeon).", "Together these used 3.3 vCPU-minutes."]}}